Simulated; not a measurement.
{"formula": "Ba2Ir3O9", "space_group": "I23", "property": "vacancy", "of": {"defect": "Ba vacancy", "charge": 0}, "method": {"name": "r²SCAN supercell, relaxed in a fixed cell", "program": "dft", "known_error": "In 25 pure metals the vacancy's energy was 0.3 eV from the measured one on average and up to 1.1 eV off; no alloy or metallic compound was checked, and of magnetic compounds only two oxides, whose O vacancies were 0.3 and 0.9 eV too high."}, "notes": ["It is in an antiferromagnetic supercell of 56 atoms that repeats every 8.2 Å.", "In the compound the chemical potential of Ba is at most its element's, and wherever it is lower, the vacancy costs less by as much.", "The values leave out spin–orbit coupling.", "The remaining notes are on the crystal's structure and ground state.", "Without a U, r²SCAN can turn an insulating oxide or halide with moments into a metal.", "The magnetic orders were compared without spin–orbit coupling, which is strong on Ir, and can change which is lowest.", "r²SCAN can give a metal moments that are too large, or that the real one lacks, and can choose the wrong order."], "caution": "The crystal's structure or ground state is in some doubt; see the notes after the results.", "values": {"formation_energy_with_its_atom_put_in_its_element_eV": 7.25, "the_same_with_no_atom_moved_eV": 7.86, "element_as": "bcc Ba (space group Im-3m)", "change_of_net_moment_muB": 1.3}, "structure": {"cell": {"a": 9.455}, "sites": [["Ba", "8c", 0.1893, 0.1893, 0.1893], ["Ir", "12e", 0.3435, 0.5, 0], ["O", "12d", 0.3594, 0, 0], ["O", "24f", 0.0154, 0.3433, 0.7053]], "relaxed_in": "r²SCAN", "starting_structure": "a calculated one from the Materials Project"}, "ground_state": {"method": "r²SCAN", "program": "dft", "energy_above_hull_meV_per_atom": 0, "magnetic_order": "antiferromagnetic"}, "notes_on_the_results": {"notes": ["A magnetic order or a slight distortion makes its Ba atoms unlike, and this is the cheapest that was calculated.", "Relaxing moves the nearest atoms: 9 O by between 0.04 Å inwards and 0.11 Å outwards.", "A learned potential (PET-OMat) gave DFT its first guesses, and found no other low minimum by pushing the atoms around this vacancy. Also relaxed: another Ba, 0.03 eV higher (its largest move is O's 0.11 Å).", "The remaining notes are on the crystal's structure and ground state.", "In its magnetic order, a distortion shifts atoms by up to 0.02 Å, which is averaged out in the structure that is given.", "Spin–orbit coupling takes the ground state's density of states at the Fermi level from 0.33 to 0.49 per eV per atom.", "Spin–orbit coupling takes the ground state's largest spin moment from 0.42 to 0.13 μB."]}, "run_times": {"this_property": ["The learned potential PET-OMat, relaxations of a supercell with a vacancy (55 atoms, 2 defect positions): 53 s on 16 vCPUs (Intel Xeon).", "r²SCAN relaxation in a fixed cell, 3 runs (18 k-points, spin-polarised): from 65 s (56 atoms, 6 steps) to 2.2 min (55 atoms, 6 steps) on 16 vCPUs (AMD EPYC), summing to 5.2 min.", "r²SCAN single point, 6 runs (spin-polarised): from 35 s (56 atoms, 18 k-points) to 11 min (55 atoms, 180 k-points) on 16 vCPUs (AMD EPYC), summing to 27 min.", "Together these used 8.7 vCPU-hours.", "Its runs, timed or not, include those on the perfect crystal, but not any shared ones behind its element's energy."]}}